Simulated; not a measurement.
{"material": "Pt(111) on BN(0001) (layered boron nitride structure)", "family": "metal films on covalent crystals", "design": {"metal": "Pt(111)", "substrate": "hBN(0001)"}, "interface": "Pt(111) on BN(0001) (layered boron nitride structure)", "metal_structure": "fcc", "model": "A clean film on a clean face, at 0 K. It is strained to a common cell with at least six of its atoms to a layer, and never to a smaller one or a multiple of that, even where the two lattices match, so it usually meets the face at many different sites. The work of adhesion is the work to part them, or twice the metal's surface energy if that is less. The contact angle follows from it by the Young–Dupré equation.", "method": "r²SCAN+rVV10 with PAW at 450 eV, in the DFT code. The learned potential PET-MAD searched for the face's reconstruction and the film's placing, and DFT relaxed the lowest that it found, with the ceramic's lower half held and the film's outer layers rigid. There is no dipole correction. Each material's crystal and surface energy, and an insulator's band edges, were calculated once beforehand, and aren't among this design's timed runs.", "check_against_measurements": {"summary": "This method failed its check. The work of adhesion was compared with published wetting, mostly read at second hand. Nearly all is of liquid drops, whose works were divided by 0.78, the median ratio of the liquids' measured tensions to the calculated surface energies. On 27 pairs, changes were 0.65 J/m² off, where 0.45 was allowed and predicting none gives 0.61, and the values were 0.7 J/m² too high on average, perhaps because the measured faces were oxidised. Changes of metal on one crystal were 0.44 off, against 0.70, and changes of crystal 0.92, against 0.36. The angle was not scored, and the height and the barrier are unchecked. Only six of the listed crystals were compared, and no film of Sb, Bi or a compound.", "properties": {}}, "work_of_adhesion_J_per_m2": 0.58, "work_to_part_J_per_m2": 0.58, "work_to_part_before_sides_relax_J_per_m2": 0.59, "work_to_part_by_PET_MAD_J_per_m2": 0.22, "contact_angle_degrees": 137, "metal_surface_energy_J_per_m2": 2.1, "ceramic_surface_energy_mean_of_both_faces_J_per_m2": 0.2, "first_layer_above_highest_ceramic_atom_angstrom": 3.23, "first_layer_to_nearest_ceramic_atom": {"Pt–B": {"least_angstrom": 3.28, "mean_angstrom": 3.39}, "Pt–N": {"least_angstrom": 3.23, "mean_angstrom": 3.38}}, "in_the_top_angstrom_of_a_cell_of_the_bare_face": "1 N and 1 B", "area_angstrom2": 48.7, "film_principal_strains": [0.0214, 0.0214], "angle_as_laid_between_film_shortest_in_plane_bond_and_face_shortest_repeat_degrees": 19.1, "k_mesh": [4, 4, 1], "electron_barrier_with_HSE06_edges_eV": 4.09, "ceramic_HSE06_gap_on_its_mesh_eV": 5.73, "barrier_range_over_the_middle_atoms_eV": 0.1, "barrier_definition": "The bulk's HSE06 conduction edge, lined up on the electrostatic potential at the slab's middle atoms, less the slab's r²SCAN+rVV10 Fermi level. The range is the span of those atoms' line-ups. That span is between single sites of a thin, relaxed slab, and isn't the mean's error. In 173 test designs the innermost atoms alone moved the mean by at most about 0.25 eV.", "bulk_HSE06_and_r2SCAN_edges_seconds_on_16_CPUs": 17, "structure_relaxed_by_PET_MAD": {"cell_angstrom": [[7.502, 0.0, 0.0], [-3.751, 6.497, 0.0], [0.0, 0.0, 31.403]], "elements": ["B", "B", "B", "B", "B", "B", "B", "B", "B", "N", "N", "N", "N", "N", "N", "N", "N", "N", "B", "B", "B", "B", "B", "B", "B", "B", "B", "N", "N", "N", "N", "N", "N", "N", "N", "N", "B", "B", "B", "B", "B", "B", "B", "B", "B", "N", "N", "N", "N", "N", "N", "N", "N", "N", "B", "B", "B", "B", "B", "B", "B", "B", "B", "N", "N", "N", "N", "N", "N", "N", "N", "N", "Pt", "Pt", "Pt", "Pt", "Pt", "Pt", "Pt", "Pt", "Pt", "Pt", "Pt", "Pt", "Pt", "Pt", "Pt", "Pt", "Pt", "Pt", "Pt", "Pt", "Pt", "Pt", "Pt", "Pt", "Pt", "Pt", "Pt", "Pt"], "positions_angstrom": [[1.26, 0.726, 5.502], [0.01, 2.892, 5.502], [-1.24, 5.057, 5.502], [3.761, 0.726, 5.502], [2.511, 2.892, 5.502], [1.26, 5.057, 5.502], [6.261, 0.726, 5.502], [5.011, 2.892, 5.502], [3.761, 5.057, 5.502], [0.01, 1.448, 5.5], [-1.24, 3.614, 5.5], [-2.49, 5.779, 5.5], [2.511, 1.448, 5.5], [1.26, 3.614, 5.5], [0.01, 5.779, 5.5], [5.011, 1.448, 5.5], [3.761, 3.614, 5.5], [2.511, 5.779, 5.5], [0.0, 1.444, 8.813], [-1.25, 3.609, 8.813], [-2.5, 5.775, 8.813], [2.5, 1.444, 8.813], [1.25, 3.609, 8.813], [-0.0, 5.775, 8.813], [5.001, 1.444, 8.813], [3.751, 3.609, 8.813], [2.5, 5.775, 8.813], [1.25, 0.722, 8.813], [0.0, 2.887, 8.813], [-1.25, 5.053, 8.813], [3.751, 0.722, 8.813], [2.5, 2.887, 8.813], [1.25, 5.053, 8.813], [6.251, 0.722, 8.813], [5.001, 2.887, 8.813], [3.751, 5.053, 8.813], [1.239, 0.728, 12.344], [-0.011, 2.893, 12.345], [-1.262, 5.059, 12.345], [3.739, 0.728, 12.346], [2.489, 2.893, 12.344], [1.239, 5.059, 12.346], [6.24, 0.728, 12.347], [4.99, 2.893, 12.346], [3.739, 5.059, 12.345], [-0.012, 1.45, 12.342], [-1.262, 3.615, 12.342], [-2.512, 5.781, 12.34], [2.489, 1.45, 12.341], [1.239, 3.615, 12.341], [-0.012, 5.781, 12.343], [4.989, 1.45, 12.345], [3.739, 3.615, 12.341], [2.489, 5.781, 12.343], [-0.012, 1.45, 15.888], [-1.26, 3.614, 15.894], [-2.512, 5.78, 15.9], [2.489, 1.45, 15.896], [1.241, 3.616, 15.895], [-0.009, 5.782, 15.899], [4.991, 1.448, 15.883], [3.741, 3.613, 15.893], [2.491, 5.781, 15.888], [1.238, 0.727, 15.886], [-0.01, 2.893, 15.876], [-1.26, 5.058, 15.891], [3.74, 0.728, 15.88], [2.49, 2.893, 15.876], [1.241, 5.06, 15.882], [6.241, 0.728, 15.865], [4.992, 2.892, 15.875], [3.741, 5.057, 15.881], [3.751, 4.262, 19.206], [6.431, 5.183, 19.213], [4.291, 7.046, 19.211], [5.891, 2.403, 19.214], [9.113, 6.11, 19.212], [10.726, 1.469, 19.209], [8.571, 3.324, 19.204], [4.289, 2.709, 21.445], [6.97, 3.632, 21.446], [4.827, 5.491, 21.446], [2.685, 7.346, 21.444], [9.648, 4.559, 21.443], [7.507, 6.415, 21.446], [9.117, 1.777, 21.444], [4.833, 1.158, 23.636], [7.512, 2.086, 23.636], [5.369, 3.942, 23.636], [3.225, 5.798, 23.636], [10.191, 3.014, 23.636], [8.048, 4.87, 23.636], [5.904, 6.726, 23.636], [3.761, 4.251, 25.903], [6.44, 5.18, 25.903], [4.297, 7.036, 25.903], [5.904, 2.395, 25.903], [9.119, 6.108, 25.903], [10.727, 1.467, 25.903], [8.584, 3.323, 25.903]]}, "structure_relaxed_by_DFT": {"cell_angstrom": [[7.502, 0.0, 0.0], [-3.751, 6.497, 0.0], [0.0, 0.0, 31.403]], "elements": ["B", "B", "B", "B", "B", "B", "B", "B", "B", "N", "N", "N", "N", "N", "N", "N", "N", "N", "B", "B", "B", "B", "B", "B", "B", "B", "B", "N", "N", "N", "N", "N", "N", "N", "N", "N", "B", "B", "B", "B", "B", "B", "B", "B", "B", "N", "N", "N", "N", "N", "N", "N", "N", "N", "B", "B", "B", "B", "B", "B", "B", "B", "B", "N", "N", "N", "N", "N", "N", "N", "N", "N", "Pt", "Pt", "Pt", "Pt", "Pt", "Pt", "Pt", "Pt", "Pt", "Pt", "Pt", "Pt", "Pt", "Pt", "Pt", "Pt", "Pt", "Pt", "Pt", "Pt", "Pt", "Pt", "Pt", "Pt", "Pt", "Pt", "Pt", "Pt"], "positions_angstrom": [[1.26, 0.726, 5.502], [0.01, 2.892, 5.502], [-1.24, 5.057, 5.502], [3.761, 0.726, 5.502], [2.511, 2.892, 5.502], [1.26, 5.057, 5.502], [6.261, 0.726, 5.502], [5.011, 2.892, 5.502], [3.761, 5.057, 5.502], [0.01, 1.448, 5.5], [-1.24, 3.614, 5.5], [-2.49, 5.779, 5.5], [2.511, 1.448, 5.5], [1.26, 3.614, 5.5], [0.01, 5.779, 5.5], [5.011, 1.448, 5.5], [3.761, 3.614, 5.5], [2.511, 5.779, 5.5], [0.0, 1.444, 8.813], [-1.25, 3.609, 8.813], [-2.5, 5.775, 8.813], [2.5, 1.444, 8.813], [1.25, 3.609, 8.813], [0.0, 5.775, 8.813], [5.001, 1.444, 8.813], [3.751, 3.609, 8.813], [2.5, 5.775, 8.813], [1.25, 0.722, 8.813], [0.0, 2.887, 8.813], [-1.25, 5.053, 8.813], [3.751, 0.722, 8.813], [2.5, 2.887, 8.813], [1.25, 5.053, 8.813], [6.251, 0.722, 8.813], [5.001, 2.887, 8.813], [3.751, 5.053, 8.813], [1.244, 0.726, 12.18], [-0.006, 2.891, 12.18], [-1.256, 5.056, 12.18], [3.745, 0.726, 12.18], [2.495, 2.891, 12.18], [1.244, 5.056, 12.18], [6.245, 0.725, 12.18], [4.995, 2.891, 12.18], [3.745, 5.056, 12.18], [-0.006, 1.447, 12.181], [-1.256, 3.613, 12.181], [-2.506, 5.778, 12.182], [2.495, 1.447, 12.181], [1.244, 3.613, 12.18], [-0.006, 5.778, 12.182], [4.995, 1.447, 12.181], [3.745, 3.613, 12.18], [2.495, 5.778, 12.181], [-0.01, 1.45, 15.514], [-1.258, 3.613, 15.528], [-2.51, 5.78, 15.538], [2.491, 1.45, 15.523], [1.242, 3.615, 15.517], [-0.007, 5.782, 15.53], [4.993, 1.449, 15.51], [3.742, 3.614, 15.52], [2.492, 5.781, 15.515], [1.24, 0.727, 15.524], [-0.008, 2.893, 15.507], [-1.258, 5.059, 15.546], [3.742, 0.728, 15.514], [2.492, 2.893, 15.504], [1.242, 5.059, 15.509], [6.242, 0.727, 15.497], [4.993, 2.893, 15.509], [3.742, 5.058, 15.521], [3.759, 4.245, 18.774], [6.439, 5.174, 18.765], [4.296, 7.035, 18.774], [5.902, 2.39, 18.778], [9.122, 6.103, 18.778], [10.725, 1.462, 18.776], [8.584, 3.321, 18.778], [4.293, 2.704, 21.0], [6.972, 3.634, 20.999], [4.832, 5.489, 20.998], [2.688, 7.344, 21.0], [9.654, 4.559, 21.002], [7.508, 6.413, 20.998], [9.117, 1.776, 21.001], [4.827, 1.162, 23.171], [7.506, 2.091, 23.171], [5.363, 3.947, 23.171], [3.22, 5.803, 23.171], [10.185, 3.019, 23.171], [8.042, 4.875, 23.171], [5.899, 6.731, 23.171], [3.755, 4.256, 25.438], [6.434, 5.184, 25.438], [4.291, 7.04, 25.438], [5.899, 2.4, 25.438], [9.114, 6.112, 25.438], [10.721, 1.472, 25.438], [8.578, 3.328, 25.438]]}, "notes_on_the_results": {"warnings": ["The ceramic itself would cleave for less than the work of adhesion, at 0.40 J/m²."]}, "run_times": ["search of a film's placings with PET-MAD (100 atoms): 85 s on 16 vCPUs (AMD EPYC).", "r²SCAN+rVV10 relaxation of a slab, 5 runs (28 to 100 atoms): 26 to 394 s each on 16 vCPUs (AMD EPYC, Intel Xeon).", "r²SCAN+rVV10 levels of a slab (100 atoms): 162 s on 16 vCPUs (Intel Xeon)."]}